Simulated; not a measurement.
{"formula": "Cr4SnTe8", "space_group": "R-3m", "property": "Mössbauer parameters", "of": {"nucleus": "119Sn"}, "method": {"name": "r²SCAN+rVV10", "program": "dft", "known_error": "In our tests its isomer shifts missed 27 measured ones by 0.12 mm/s on average, and its splittings were typically a quarter off, and too large for tin(II)."}, "notes": ["The parameters are for atoms at rest. Velocities are for the γ ray of 23.87 keV. The splitting has the sign of eQVzz, for the excited level's tabulated quadrupole moment Q of −132 mb (Stone, IAEA, INDC(NDS)-0833, 2021).", "The hyperfine field rests on the calculated magnetic order, leaves out its orbital and dipolar parts, and isn't given as a value. At Sb in Pd₂MnSb it was 15% too large (Phys. Rev. C 13, OSTI 7362589).", "The isomer shift is against CaSnO₃ or SnO₂, from the density at the nucleus by a straight line that is fitted to the measured shifts of 27 sites. How well it ranks similar crystals hasn't been tested.", "Spin–orbit coupling is left out, which can move the gradients at and beside Sn and Te. In our tests it moved some heavy elements' by next to nothing, and Bi's in Bi₂Se₃ by over half.", "The gradients are those of the magnetic state, whose order, uneven filling of the orbitals or slight distortion can give a site a gradient or an asymmetry that the structure's symmetry forbids.", "The remaining notes are on the crystal's structure and ground state.", "r²SCAN+rVV10 can give a metal moments that are too large, or that the real one lacks, and can choose the wrong order."], "structure": {"cell": {"a": 7.747, "c": 21.558}, "sites": [["Cr", "3a", 0, 0, 0], ["Cr", "9e", 0.5, 0, 0], ["Sn", "3b", 0, 0, 0.5], ["Te", "6c", 0, 0, 0.259], ["Te", "18h", 0.1671, 0.8329, 0.5947]], "relaxed_in": "r²SCAN+rVV10", "starting_structure": "a calculated one from the Alexandria database"}, "values": {"sites": {"Sn": {"isomer_shift_mm_per_s": 3.27, "quadrupole_splitting_mm_per_s": 0.47, "Vzz_1e21_V_per_m2": -5.72, "asymmetry": 0, "Vzz_axis": "along c", "contact_hyperfine_field_T": null}}}, "ground_state": {"method": "r²SCAN+rVV10", "program": "dft", "energy_above_hull_meV_per_atom": 56, "magnetic_order": "ferromagnetic"}, "notes_on_the_results": {"notes": ["At Sn the calculation gives a contact hyperfine field of −118.5 T, counted as positive along the crystal's net spin moment.", "By Löwdin's projections, Sn's valence shell holds 1.77 s and 1.93 p electrons, of which the p orbital along the axis of Vzz holds 0.67 electrons, and the two across it 0.63 each on average. These counts move charge from anions to cations, so they compare only between sites with like neighbours, and to about 0.03 electron. In our tests an imbalance of under 0.2 electron followed the gradient poorly. In a few test crystals an s electron was worth about +3.6 mm/s of shift, and a p electron −0.4."]}, "run_times": {"this_property": ["r²SCAN+rVV10 single point with electric field gradients, 2 runs (13 atoms, spin-polarised): 36 s (320 k-points) and 60 s (675 k-points) on 16 vCPUs (AMD EPYC).", "r²SCAN+rVV10 single point (13 atoms, 400 k-points, spin-polarised): 41 s on 16 vCPUs (AMD EPYC).", "Together these used 37 vCPU-minutes."]}}